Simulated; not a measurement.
{"formula": "BiCu2O4", "space_group": "I4_1/a", "property": "surface energy and band edges", "of": {"face": "(1 0 1)", "terminations": ["O, with O at 0.23 Å and Bi at 0.33 Å beneath it as cut", "O, with O at 0.84 Å and 3 Cu at 1.03 Å beneath it as cut"]}, "method": {"name": "r²SCAN on a slab, with HSE06 for the band edges that are marked so", "program": "dft"}, "notes": ["Those differ slightly, which adds to the error of any difference between the runs, and can by itself fail a check.", "The cut breaks 12.2 Bi–O (2.45 to 2.49 Å) and 6.1 Cu–O (1.84 to 1.85 Å) bonds per nm², for the two new faces together.", "The slab's two sides differ, so its energy and stress are their means, and any pair of numbers is in the order of the terminations.", "The slab is bare and stoichiometric. A learned potential (PET-OMat) chose its cut and starting positions, from which r²SCAN relaxed it, with its middle held.", "The values leave out spin–orbit coupling.", "The remaining notes are on the crystal's structure and ground state.", "r²SCAN can choose the wrong magnetic order, or give one to a crystal that really has none."], "caution": "Some of these results are doubtful; see the notes after them.", "values": {"mean_surface_energy_J_per_m2": null, "ionisation_energy_eV": null, "electron_affinity_eV": null}, "structure": {"origin_choice": 2, "cell": {"a": 5.781, "c": 9.705}, "sites": [["Bi", "4a", 0, 0.25, 0.125], ["Cu", "8d", 0, 0, 0.5], ["O", "16f", 0.1434, 0.0293, 0.3254]], "relaxed_in": "r²SCAN", "starting_structure": "a calculated one, made by putting other elements into a structure from the Materials Project or the Crystallography Open Database and relaxing it with the learned potential PET-OMat", "slab": {"atoms": 70, "thickness_A": 24.7, "surface_cell": {"a": 5.81, "b": 6.31, "gamma": 116.5}}}, "ground_state": {"method": "r²SCAN", "program": "dft", "energy_above_hull_meV_per_atom": 0, "magnetic_order": "antiferromagnetic"}, "notes_on_the_results": {"notes": ["The slab, or the cell that it's set against, may not have kept the crystal's state of spins and orbitals. So its figures are unreliable, and none is given as a value.", "The remaining notes are on the crystal's structure and ground state.", "In its magnetic order, a distortion strains the crystal by up to 1.6% and shifts atoms by up to 0.05 Å, which is averaged out in the structure that is given.", "Without a U, the gap in r²SCAN of a compound with moments on an open d shell can be several times too narrow."], "on_the_method": {"known_error": "None applies, since it gives no value."}}, "run_times": {"this_property": ["The learned potential PET-OMat, first guess at the structure, which DFT may not use (14 atoms): 9 s on 4 vCPUs (AMD EPYC).", "The learned potential PET-OMat, screening and relaxations of candidate slabs, 3 runs (at most 96 atoms): from 95 s (1 face) to 3.7 min (12 faces) on 16 vCPUs, summing to 7.2 min.", "r²SCAN single point, 23 runs (spin-polarised): from 16 s (14 atoms, 175 k-points) to 16 min (140 atoms, 15 k-points, cell with vacuum) on 16 vCPUs (AMD EPYC), summing to 73 min.", "r²SCAN single point, 9 runs (spin-polarised, cell with vacuum): from 5.1 min (70 atoms, 54 k-points) to 49 min (140 atoms, 54 k-points) on 32 vCPUs, summing to 2.1 h.", "r²SCAN relaxation in a fixed cell, 14 runs (spin-polarised, cell with vacuum): from 1.7 min (42 atoms, 16 k-points, 6 steps) to 21 min (112 atoms, 24 k-points, 7 steps) on 16 vCPUs (AMD EPYC), summing to 1.7 h.", "HSE06 single point with band energies (14 atoms, 48 k-points, bands at 5 k-points, spin-polarised): 47 s on 16 vCPUs (AMD EPYC).", "r²SCAN single point with band energies (14 atoms, 48 k-points, bands at 1 k-point, spin-polarised): 17 s on 4 vCPUs (AMD EPYC).", "r²SCAN single point with band energies, 3 runs (spin-polarised): from 12 s (14 atoms, 5×5×5 k-mesh, bands at 1 k-point) to 16 min (140 atoms, 15 k-points, bands at 17 k-points, cell with vacuum) on 16 vCPUs (AMD EPYC), summing to 22 min.", "HSE06 single point, 2 runs (70 atoms, 8 k-points, spin-polarised, cell with vacuum): 2.2 to 4.8 h each on 32 vCPUs (AMD EPYC).", "HSE06 single point (42 atoms, 9 k-points, spin-polarised, cell with vacuum): 40 min on 16 vCPUs (AMD EPYC).", "r²SCAN single point, 3 runs (spin-polarised, cell with vacuum): from 3.4 min (42 atoms, 25 k-points) to 51 min (112 atoms, 15 k-points) on 16 vCPUs (AMD EPYC), summing to 58 min.", "r²SCAN single point, 2 runs (spin-polarised, cell with vacuum): 22 min (70 atoms, 54 k-points) and 22 min (140 atoms, 12 k-points) on 32 vCPUs (AMD EPYC).", "HSE06 single point, with its SCF unconverged (70 atoms, 8 k-points, spin-polarised, cell with vacuum): 17 min on 32 vCPUs (AMD EPYC).", "r²SCAN relaxation in a fixed cell (140 atoms, 12 k-points, spin-polarised, cell with vacuum, 8 steps): 7.9 h on 16 vCPUs (AMD EPYC).", "HSE06 single point, unfinished, 2 runs (84 atoms, spin-polarised, cell with vacuum): 5.0 h (6 k-points) and 5.0 h (4 k-points) on 32 vCPUs (AMD EPYC).", "HSE06 single point, unfinished (42 atoms, 16 k-points, spin-polarised, cell with vacuum): 5.0 h on 16 vCPUs (AMD EPYC).", "r²SCAN single point with band energies (140 atoms, 12 k-points, bands at 17 k-points, spin-polarised, cell with vacuum): 53 min on 32 vCPUs (AMD EPYC).", "Together these used 959 vCPU-hours.", "These runs were for 6 cuts of its faces together."]}}